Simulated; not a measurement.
{"formula": "Mg2CdSe3", "space_group": "Cc", "property": "Seebeck coefficient against doping and temperature", "of": {"carriers": "holes"}, "method": {"name": "Boltzmann equation at a constant relaxation time, on HSE06's bands with spin–orbit coupling, as our own script fitted them to its levels and r²SCAN's", "program": "The DFT code and BoltzTraP2 26.3.1"}, "notes": ["BoltzTraP2 interpolated the bands from 186 k-points that symmetry leaves distinct, and misses further points near the edges by about 1 meV.", "Each mass is that of one parabolic band with as many holes and the same conductivity or Seebeck coefficient.", "The values without an axis are for grains of all orientations side by side. In so low a symmetry the axes are the conductivity's principal ones, which are found anew at each doping and temperature.", "While one sign of carrier conducts, the coefficient depends on how the relaxation time changes with energy, and not on its length. The second set of values has scattering in proportion to the density of states, which in doped crystals missed measurements by more, nearly always falling short, and sometimes had the wrong sign.", "The highest power factor is sought among the dopings of 10¹⁷ to 10²¹ per cm³ that give the coefficient the carriers' own sign, and leave the Fermi level within 0.5 eV of the gap.", "Doping only moves the Fermi level in the static crystal's bands, which is crude at 10²¹ per cm³. Phonon drag and polarons are left out, and whether the crystal can be so doped or so heated isn't calculated.", "The remaining notes are on the crystal's structure and ground state.", "The gap in r²SCAN+rVV10 is typically 20 to 30% too narrow, by our tests."], "caution": "Some of these results are doubtful; see the notes after them.", "values": {"net_doping_per_cm3": [1e+18, 1e+19, 1e+20, 1e+21], "seebeck_coefficient_microvolt_per_K": {"300 K": [567, 370, 187, 63], "600 K": [668, 470, 277, 111], "900 K": [724, 525, 329, 148]}, "seebeck_coefficient_with_scattering_by_density_of_states_microvolt_per_K": {"300 K": [489, 295, 128, 26], "600 K": [596, 398, 208, 57], "900 K": [654, 456, 261, 89]}, "seebeck_coefficient_by_axis_microvolt_per_K": {"best conducting": {"300 K": [560, 364, 186, 66], "600 K": [669, 471, 278, 111], "900 K": [723, 525, 328, 146]}, "second": {"300 K": [572, 375, 190, 66], "600 K": [674, 476, 282, 117], "900 K": [729, 531, 335, 152]}, "third": {"300 K": [571, 374, 186, 54], "600 K": [662, 464, 269, 102], "900 K": [718, 519, 323, 145]}}, "conductivity_over_relaxation_time_1e18_per_ohm_m_s": {"300 K": [0.025, 0.25, 2.4, 20], "600 K": [0.022, 0.22, 2.1, 18], "900 K": [0.019, 0.19, 1.9, 16]}, "conductivity_over_relaxation_time_by_axis_1e18_per_ohm_m_s": {"best conducting": {"300 K": [0.03, 0.3, 2.8, 25], "600 K": [0.026, 0.26, 2.6, 22], "900 K": [0.023, 0.23, 2.2, 20]}, "second": {"300 K": [0.023, 0.23, 2.3, 20], "600 K": [0.021, 0.21, 2.1, 19], "900 K": [0.019, 0.19, 1.9, 17]}, "third": {"300 K": [0.021, 0.21, 2.1, 16], "600 K": [0.019, 0.19, 1.8, 15], "900 K": [0.016, 0.16, 1.5, 13]}}, "fermi_level_below_the_valence_band_top_eV": {"300 K": [-0.1, -0.04, 0.03, 0.18], "600 K": [-0.26, -0.14, -0.02, 0.16], "900 K": [-0.46, -0.28, -0.09, 0.13]}, "conductivity_mass_in_electron_masses": {"300 K": [1.1, 1.1, 1.2, 1.4], "600 K": [1.3, 1.3, 1.3, 1.5], "900 K": [1.5, 1.5, 1.5, 1.7]}, "seebeck_mass_in_electron_masses": {"300 K": [1.8, 1.8, 1.8, 2.1], "600 K": [1.9, 1.9, 2.0, 2.0], "900 K": [2.0, 2.0, 2.0, 2.0]}, "highest_power_factor_over_relaxation_time_1e10_W_per_m_K2_s": {"300 K": 9.3, "600 K": 24, "900 K": 36}, "doping_at_that_power_factor_per_cm3": {"300 K": 3e+20, "600 K": 6e+20, "900 K": 8e+20}, "seebeck_coefficient_at_that_power_factor_microvolt_per_K": {"300 K": 118, "600 K": 148, "900 K": 164}, "gap_of_these_bands_eV": 2.76}, "structure": {"cell": {"a": 7.327, "b": 12.691, "c": 7.33, "beta": 109.48}, "sites": [["Mg", "4a", 0, 0.0828, 0], ["Mg", "4a", 0.0017, 0.2488, 0.5], ["Cd", "4a", 0.0019, 0.415, 0.001], ["Se", "4a", 0.3707, 0.0874, 0.1184], ["Se", "4a", 0.373, 0.2552, 0.6287], ["Se", "4a", 0.385, 0.4168, 0.129]], "relaxed_in": "r²SCAN+rVV10", "starting_structure": "a calculated one from the Alexandria database"}, "ground_state": {"method": "r²SCAN+rVV10", "program": "dft", "energy_above_hull_meV_per_atom": 17, "magnetic_order": "none"}, "notes_on_the_results": {"notes": ["The bands are r²SCAN's, corrected by a fit to HSE06's own levels at 38 k-points. Near the edges the fit misses a point that is left out of it by about 1 meV, on average.", "The bands have a gap of 2.76 eV, against a gap of 2.40 eV in r²SCAN with spin–orbit coupling.", "Within 0.3 eV of their top, the valence bands have maxima at Γ (one valley), at Γ (one valley, 0.01 eV lower) and at the zone-boundary point k = (0, 0, 0.5) (one valley, with one spin, 0.29 eV lower). Here k is in the reciprocal axes of the conventional cell. Valleys with a barrier of under 15 meV between them count as one. Where the coupling parts the spins, a valley that is named for a point may lie beside it."], "on_the_method": {"known_error": "In our only tests with gaps over 1 eV in r²SCAN, on three oxides and TiCoSb, whose gaps reach 2.2 eV, it fell short of all 14 measured coefficients, typically by a third."}}, "run_times": {"this_property": ["r²SCAN single point, 2 runs (12 atoms): 19 s (36 k-points) and 56 s (5×5×5 k-mesh) on 4 vCPUs (Intel Xeon).", "r²SCAN single point with band energies, 2 runs (12 atoms, 36 k-points): 28 s (bands at 13 k-points) and 73 s (bands at 78 k-points) on 4 vCPUs (Intel Xeon).", "r²SCAN+SOC single point with band energies, 5 runs (12 atoms, 36 k-points): from 27 s (bands at 8 k-points) to 71 s (bands at 62 k-points) on 16 vCPUs (AMD EPYC), summing to 4.5 min.", "Gaussian-process model of a hybrid's correction to the bands, 3 runs: 1 to 2 s each on 4 vCPUs (Intel Xeon), summing to 5 s.", "HSE06+SOC single point with band energies, 4 runs (12 atoms, 18 k-points, light settings): from 2.1 min to 3.5 min (both of those: bands at 9 k-points) on 32 vCPUs (AMD EPYC), summing to 10 min.", "BoltzTraP2, band interpolation and Boltzmann transport (12 atoms, 16 bands, 186 irreducible k-points): 5 s on 4 vCPUs (Intel Xeon).", "BoltzTraP2, band interpolation and search for valleys (12 atoms, 16 bands, 186 irreducible k-points): 3 s on 4 vCPUs (Intel Xeon).", "Together these used 6.8 vCPU-hours."]}}